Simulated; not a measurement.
{"material": "P4/mmm FePt(101) on Fd-3m LuRh₂(111)", "family": "joints between two conductors", "design": {"substrate": "LuRh2", "film": "FePt", "fit": 1}, "method": "One abrupt interface between two stoichiometric slabs in vacuum, at 0 K, with the film strained to the substrate. Indices are on the axes of each space group's standard setting. Each crystal was relaxed beforehand in r²SCAN+rVV10 in VASP. The learned potential PET-MAD ranked its faces and endings, and with D3 chose the arrangement, and but for magnetic metals and some other magnets set the film's thinning and inner displacements and each slab's far face, which DFT holds as they are. r²SCAN+rVV10 in our DFT code (PAW, 480 eV, dipole correction) relaxed up to 6 Å on each side of the interface, and the same atoms of each slab alone, for up to three pairs of endings. The values are those of the pair with the highest work of separation less the cost of its two cuts, which is the potential's less what the bare slabs gain in DFT.", "check_against_measurements": {"summary": "The works were compared with published values for 30 pairs. The 6 pairs of solid elements, whose values rest on estimated surface energies, were 0.27 J/m² off (root mean square), but the 24 of a metal on a carbide, nitride or boride, mostly measured as liquid drops and then raised by 28% (the median by which the solid metals' calculated surface energies exceed their liquids' measured surface tensions), were 1.3 J/m² too high on average, and their differences hardly beat predicting none (1.15 against 1.26 J/m²). The work functions of 41 faces, nearly all of elements, were 0.31 eV off, and 0.11 eV too low on average. Works between other compounds, and the distance, are unchecked. About a fifth of the library was added after this comparison: most of its magnets, ordered alloys and semimetals, every crystal of over 24 atoms, and those with Pr, Nd or a noble gas.", "properties": {"work of separation": {"bar": "missed, with an error in a change of 1.18 J/m², against a bar of 0.45 and 1.44 for predicting no change", "least_change_taken_as_resolved": "1.45 J/m²"}, "contact potential": {"bar": "missed, with an error in a change of 0.41 eV, against a bar of 0.30 and 0.82 for predicting no change", "least_change_taken_as_resolved": "0.45 eV"}}}, "known_limit": "Where our DFT code holds a lanthanide's 4f shell in the core, it uses pslibrary's PAW files with an added f projector. That projector was set by agreement with VASP, so a repeat in VASP isn't wholly independent.", "warnings": ["The 4f electrons of Lu are held in the core, as for a trivalent atom, by pslibrary's PAW files with an added f projector that was set by agreement with VASP.", "Nothing tests how far the two crystals would react in time, or whether this interface could be grown. Other faces, endings or oxygen contents can give very different values."], "substrate": {"formula": "LuRh2", "space_group": "Fd-3m", "lattice_lengths_A": [7.389, 7.389, 7.389], "face": "(111)", "cells_in_the_ending": 1, "outer_planes_before_relaxing": "Rh₃, Lu at 1.6 Å, Rh at 2.1 Å, Lu at 2.7 Å", "on_the_relaxed_bare_face": "each element's outermost atom lies at a depth of 0.0 Å for Rh and 1.2 Å for Lu", "bare_work_function_eV": 5.24}, "film": {"formula": "FePt", "space_group": "P4/mmm", "lattice_lengths_A": [2.727, 2.727, 3.709], "face": "(101)", "cells_in_the_ending": 1, "outer_planes_before_relaxing": "FePt, FePt at 2.2 Å", "on_the_relaxed_bare_face": "each element's outermost atom lies at a depth of 0.0 Å for Fe and 0.3 Å for Pt", "note": "The lattice lengths are the unstrained crystal's, and the bare levels the strained film's.", "bare_work_function_eV": 4.82}, "fit": "2 cells of FePt(101) on 1 of LuRh₂(111), with [1-1-1] along [10-1], in 23.6 Å² and 42 atoms; the film is strained by −1.7% and −4.2% in the plane and +3.2% along its normal", "values": {"work_of_separation_J_per_m2": 3.95, "shortest_distance_across_A": 2.6, "contact_potential_eV": -0.43}, "standard_errors": {"contact_potential_eV": 0.7, "shortest_distance_across_A": 0.01}, "definitions": {"work_of_separation_J_per_m2": "The energy to part the interface into two relaxed slabs, with the film still strained.", "shortest_distance_across_A": "The shortest distance between an atom of the substrate and one of the film.", "contact_potential_eV": "The film's work function less the substrate's, on the bare faces that join.", "standard_errors": "Rough allowances for tied endings, a field in a slab, charge in r²SCAN's bands or a semimetal's gap on the k-mesh. They aren't statistical, and leave out the method's own error."}, "search": ["the learned potential PET-MAD, with D3's dispersion, relaxed 48 placings of 3 pairs of endings, and has a work of separation of 4.91 J/m² for this one", "LuRh₂ ends, before relaxing and in one cell of its face, in Rh₃, Lu at 1.6 Å, Rh at 2.1 Å, Lu at 2.7 Å", "FePt ends, before relaxing and in one cell of its face, in FePt, FePt at 2.2 Å", "FePt's (101) is (111) on the fcc-like axes that are often used for it", "the potential has no spin, and was given Cr in place of Fe", "in the search, ferromagnetic FePt kept its bulk's structure throughout"], "other_endings": ["in the same DFT with LuRh₂ ending in Lu, Rh at 0.5 Å, Lu at 1.1 Å, Rh₃ at 2.7 Å, which ranks 0.01 J/m² behind: contact potential +0.98 eV and work of separation 3.94 J/m², with a bare work function of 3.84 eV for LuRh₂ and Fe–Rh nearest across (its joined cell's furthest atom, of Pt, moved 0.53 Å)", "another pair of endings ties with the first, in this ranking or in the potential's alone, so its values could have come first"], "bonding": "shortest distance across 2.60 Å (Fe–Rh, the film's atom first); contacts within 1.17 times their covalent radii and 0.7 Å of both atoms' shortest: Fe–Rh 21.1 per nm² at 2.60–2.69 Å, Pt–Rh 16.9 per nm² at 2.71–2.74 Å", "structure": {"cell_A": [[5.225, 0.0, 0.0], [-2.613, 4.525, 0.0], [0.0, 0.0, 38.4]], "symbols": "Lu Rh Lu Rh Rh Rh Lu Rh Lu Rh Rh Rh Lu Rh Lu Rh Rh Rh Fe Pt Fe Pt Fe Pt Fe Pt Fe Pt Fe Pt Fe Pt Fe Pt Fe Pt Fe Pt Fe Pt Fe Pt", "substrate_atoms": 18, "positions_from_the_learned_potential_A": [[2.61, 1.5, 6.97], [2.61, 4.52, 7.27], [0.0, 3.01, 8.07], [3.93, 0.74, 9.46], [1.29, 0.75, 9.46], [2.62, 3.03, 9.46], [-0.0, 3.02, 11.16], [2.61, 1.51, 11.58], [0.0, 0.0, 12.14], [1.32, 2.26, 13.74], [3.9, 2.26, 13.75], [2.62, 0.01, 13.74], [0.03, 0.02, 15.34], [0.01, 3.03, 15.84], [2.66, 1.54, 16.73], [-1.24, 3.81, 18.0], [1.36, 3.81, 17.87], [0.07, 1.55, 18.01], [2.28, 1.31, 31.43], [-0.33, 1.31, 31.43], [3.65, 2.11, 29.16], [-0.26, 4.37, 29.16], [-0.2, 2.9, 26.89], [3.72, 0.64, 26.89], [2.49, 1.43, 24.62], [-0.13, 1.43, 24.62], [3.86, 2.23, 22.35], [-0.06, 4.49, 22.35], [1.32, 0.76, 20.08], [3.93, 0.76, 20.08], [0.97, 3.58, 31.43], [-1.64, 3.58, 31.43], [2.35, 4.37, 29.16], [1.04, 2.11, 29.16], [1.11, 0.64, 26.89], [2.42, 2.9, 26.89], [1.18, 3.7, 24.62], [-1.43, 3.7, 24.62], [2.55, 4.49, 22.35], [1.25, 2.23, 22.35], [0.01, 3.02, 20.08], [2.62, 3.02, 20.08]], "relaxed_positions_A": [[2.61, 1.5, 6.97], [2.61, 4.52, 7.27], [0.0, 3.01, 8.07], [3.93, 0.74, 9.46], [1.29, 0.75, 9.46], [2.62, 3.03, 9.46], [-0.0, 3.02, 11.16], [2.61, 1.51, 11.58], [0.0, 0.0, 12.14], [1.32, 2.26, 13.72], [3.9, 2.26, 13.73], [2.61, 0.02, 13.72], [0.01, 0.02, 15.34], [0.01, 3.03, 15.8], [2.63, 1.54, 16.73], [-1.27, 3.8, 17.91], [1.35, 3.81, 17.86], [0.04, 1.55, 17.92], [2.35, 1.36, 31.34], [-0.26, 1.36, 31.34], [3.73, 2.16, 29.07], [-0.19, 4.42, 29.07], [-0.12, 2.95, 26.8], [3.79, 0.69, 26.8], [2.47, 1.43, 24.59], [-0.13, 1.44, 24.57], [3.79, 2.2, 22.38], [-0.13, 4.46, 22.32], [1.34, 0.78, 20.04], [3.94, 0.78, 20.15], [1.04, 3.63, 31.34], [-1.57, 3.63, 31.34], [2.42, 4.42, 29.07], [1.11, 2.16, 29.07], [1.18, 0.69, 26.8], [2.49, 2.95, 26.8], [1.17, 3.7, 24.58], [-1.44, 3.7, 24.57], [2.48, 4.45, 22.36], [1.18, 2.19, 22.31], [0.01, 3.04, 20.06], [2.63, 3.03, 20.14]], "largest_force_eV_per_A": 0.072}, "run_times": ["structure search with the learned potential PET-MAD and D3 (42 atoms): 119 s on 16 vCPUs (Intel Xeon).", "r²SCAN+rVV10 relaxation of a slab in our DFT code, 5 runs (18 to 42 atoms): 30 to 4,010 s each on 16 vCPUs (AMD EPYC, Intel Xeon).", "r²SCAN+rVV10 single point of a slab in our DFT code, 4 runs (18 to 42 atoms): 44 to 2,703 s each on 16 vCPUs (AMD EPYC, Intel Xeon).", "r²SCAN+rVV10 relaxation of a slab in our DFT code (24 atoms): 514 s on 16 vCPUs (Intel Xeon).", "r²SCAN+rVV10 single point of a slab in our DFT code (24 atoms): 131 s on 16 vCPUs (Intel Xeon)."]}